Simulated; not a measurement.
{"formula": "Zr2Ti2GaC3", "space_group": "P6_3/mmc", "property": "plasma frequency and Fermi velocity", "method": {"name": "r²SCAN", "program": "The DFT code and BoltzTraP2 26.3.1", "known_error": "In our tests on 28 metals, its plasma frequencies missed the measured ones by 13% in the median and were mostly too high, most of all in the magnets Fe and FeSn, at 1.7 and 2.6 times the measured."}, "notes": ["BoltzTraP2 interpolated the bands from 616 irreducible k-points. The sums over the Fermi surface are at 300 K, without spin–orbit coupling. The plasma frequency is Drude's, unscreened. All electrons are taken to have one mean free path λ, which isn't calculated. Correlations that make electrons heavier are left out."], "structure": {"cell": {"a": 3.23, "c": 23.997}, "sites": [["Zr", "4f", "1/3", "2/3", 0.0557], ["Ti", "4e", 0, 0, 0.1609], ["Ga", "2c", "1/3", "2/3", 0.25], ["C", "2a", 0, 0, 0], ["C", "4f", "1/3", "2/3", 0.6186]], "relaxed_in": "r²SCAN", "starting_structure": "a calculated one, made by putting other elements into a structure from the Materials Project or the Crystallography Open Database and relaxing it with the learned potential PET-OMat"}, "values": {"plasma_frequency_eV": 3.23, "rms_fermi_velocity_1e5_m_per_s": 5.23, "resistivity_times_mean_free_path_1e-16_ohm_m2": 25.0, "lowest_plasma_frequency_eV": 1.73, "highest_plasma_frequency_eV": 3.76, "resistivity_times_mean_free_path_along_best_axis_1e-16_ohm_m2": 18.6, "resistivity_times_mean_free_path_along_worst_axis_1e-16_ohm_m2": 79.1}, "ground_state": {"method": "r²SCAN", "program": "dft", "energy_above_hull_meV_per_atom": 42, "magnetic_order": "none"}, "notes_on_the_results": {"notes": ["The plasma frequency is 3.76 eV in the ab plane and 1.73 along c, with a root mean square of 3.23. On their own k-mesh, these sums have 0.20 states per eV and atom at the Fermi level.", "The resistivity times λ is 18.6 × 10⁻¹⁶ Ω m² in the ab plane and 79.1 along c, with a harmonic mean of 25.0."]}, "run_times": {"this_property": ["r²SCAN single point with band energies, 7 runs (16 atoms, 288 k-points): from 10 s (bands at 48 k-points) to 75 s (bands at 320 k-points) on 16 vCPUs (Intel Xeon), summing to 4.3 min.", "BoltzTraP2, band interpolation and Boltzmann transport, 4 runs (16 atoms, 7 bands): from 4 s (48 irreducible k-points) to 7 s (616 irreducible k-points) on 4 vCPUs (Intel Xeon), summing to 19 s.", "Together these used 71 vCPU-minutes."]}}